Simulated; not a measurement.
{"film": "amorphous In–Ga–Zn oxide (In:Ga:Zn = 1:1:4)", "defect": "one added H", "method": "Plane-wave PAW DFT in VASP 6.6.1, with the potentials In_d, Ga_d_GW, Zn, O and H, at 450 eV, in a periodic amorphous cell of about 72 metal atoms, made self-consistent at the one k-point (¼, ¼, ¼). Each run begins with a rough one in PBEsol, which in a charged cell gives a BRMIX warning, as it starts from neutral atoms. Every run is a single point at a structure that r²SCAN relaxed in our DFT code, in a cell that a learned potential had quenched. A defect's structure is a minimum from a search about one site. It needn't be the lowest there, nor its charge the stable one. The cell has one defect for about 100 O, and a uniform background cancels any charge. Its O are matched to the perfect film's by the least movement, which also names any vacant site, and a distance from the defect is from the nearest of that site and its H. r²SCAN and LAK are meta-GGAs, and HSE06 is a screened hybrid. A shift is a core electron's binding energy, as XPS sees it, less its element's mean in the perfect cell. An initial-state shift has no hole, and is that of the depth of r²SCAN's 1s level, for the metals too. A shift with the hole comes from the cost in total energy of taking an electron from one atom's O 1s, In 3d, Ga 2p or Zn 2p shell and out of the cell, while the valence electrons relax, without spin, and the atoms and the other core electrons are held. That cost less the 1s level's depth is set against its mean over eight O, or two atoms of that metal, drawn at random from the perfect cell, and the difference is added to the initial-state shift. A defect's cell is aligned with the perfect one on the levels of the half of the atoms that lie furthest from the defect. The atoms described are any hydroxyl's O, the nearest metal to any H on metal and, where electrons are trapped, the nearby metal or pair of metals whose spheres gain most s electrons in r²SCAN. Beside an H, those must also match the metals that hold the electrons in our DFT code. If that leaves no O or no metal, the most changed one is added, which is that within 4 Å whose 1s level the defect moves most, up or down. In, Ga and Zn count as bonded to O within 2.65, 2.35 and 2.5 Å, and to H within 2.45, 2.2 and 2.25, and H to O within 1.3.", "film's_making": "The film is modelled by 6 cubic, periodic and stoichiometric cells of 156 atoms, with no surface and no hydrogen of their own. A learned potential cooled each from a melt, at 10 K/ps from 1,900 to 700 K, at no pressure. 2 more of this film's cells were dropped for beginning to crystallise. r²SCAN relaxed the cells to zero pressure, though a cube keeps a shear stress of about 1 GPa, and aged them: it put a vacancy (neutral, and +2) or a proton at each O, or a hydride beside each metal atom, relaxed, undid that and relaxed again, and kept any form that was over 0.04 eV lower with no O–O or metal–metal bond. A wider search can still find lower ones. A sputtered or ALD film isn't made so, and its structure may differ.", "known_errors": "An initial-state shift can have the wrong sign beside a defect: in our first 450 or so defects, r²SCAN's hole added 0.4 to 1.0 eV at a hydroxyl, and took 0.3 to 1.0 eV from a metal with trapped electrons, 0.2 ± 0.1 from a hydride's metal and 0.1 ± 0.2 from an O beside a vacancy. Beside a charged defect that was alone, with no free carriers, the shifts would be roughly 0.2 eV higher for each positive charge and lower for each negative one, which can be 100% of them, and that isn't added. The few drawn atoms leave the zero of the shifts with a hole unsure by about 0.04 eV, or 8% of a shift of 0.5 eV. In five defects' cells, a cutoff of 600 eV or four k-points moved r²SCAN's shifts by at most 0.01 eV, or 2% of their mean size. Between gases, such shifts were within about 5% of those of PySCF with all electrons, though each metal had only two or three gases. No larger cell was tried, and no second code has repeated a film.", "lab_check": "Against hydroxyls' measured O 1s shifts in eight crystalline hydroxides and oxyhydroxides, r²SCAN's were 14% (0.16 eV) off on average, mostly too small, which passes our bar of 25%. LAK's and HSE06's were 12% off. In amorphous InGaZnO₄, ZnGa₂O₄ and ZnAl₂O₄, seven separations of O 1s from a metal's line, less the same in that metal's own oxide, were 92% (0.23 eV) off in r²SCAN, which misses that bar, though the sources themselves scatter by 0.1 to 0.3 eV. The shifts of metal–metal bonds in GaSe and InSe had the right sign and were 33% too small, but are too few for a test. No shift at a vacancy or a hydride was checked.", "series": "XPS shifts: added H atoms in amorphous In–Ga–Zn oxide (In:Ga:Zn = 1:1:4)", "cell": {"name": "cell 2, site 110", "atoms_with_no_defect": "In12 Ga12 Zn48 O84", "side_Å": 12.43, "film's_density_g/cm³": 5.7}, "charge": "−1", "hydrogen_is": "H on metal", "atoms_within_4_Å_of_the_defect_or_described_below,_by_their_numbers_in_this_cell,_xyz_in_Å": "H 156: 0.00 0.00 0.00; Zn 68: 0.73 1.30 0.69; Zn 41: -1.84 -0.21 -0.29; O 83: -1.18 0.25 -2.22; Zn 63: -0.34 -1.51 -2.13; O 102: -2.21 0.47 1.52; Zn 36: 0.20 1.65 -2.24; O 110: 2.34 0.52 1.49; O 101: 0.75 -2.62 0.87; Zn 27: 2.34 -1.44 0.91; O 87: 1.15 2.67 -0.79; O 131: -1.92 -2.29 -0.48; O 103: -0.34 2.74 1.61; Ga 14: -1.50 -0.38 2.94; O 75: 1.53 -1.20 -2.75; O 118: 0.26 -0.64 3.50; O 124: -2.66 2.54 -0.46; Ga 19: -2.05 -3.04 1.22; Zn 60: 0.77 -2.50 2.87; O 132: -3.89 -0.19 -0.57; O 151: -1.67 -2.24 2.78; Zn 66: 2.10 0.02 3.40", "about_this_form": ["This form came from a search for H on metal, which usually isn't the lowest at this charge: in r²SCAN a hydroxyl beside a metal–metal bond is often lower.", "The film doesn't go back once this defect is undone, so its changes include a lasting rearrangement."], "atoms": [{"line": "O 1s of atom 102", "is": "the most changed O within 4 Å", "neighbours_(and_how_many_O_each_metal_has)": "Ga at 1.80 Å (4 O), Zn at 1.96 Å (4 O), In at 2.16 Å (5 O)", "from_the_defect_Å": 2.72, "in_the_perfect_film": "Ga at 1.84 Å (4 O), Zn at 1.94 Å (4 O), Zn at 2.01 Å (4 O), In at 2.38 Å (6 O)", "moved_from_there_Å": 1.11, "initial-state_shift_in_r²SCAN_eV": -0.25, "of_which_the_change_from_the_perfect_film_eV": -0.63, "shift_with_the_hole_eV": {"r²SCAN": -0.16, "LAK": -0.16, "HSE06": -0.16}}, {"line": "Zn 2p of atom 68", "is": "the nearest metal to an H on metal", "neighbours": "O at 1.96, 2.01 and 2.06 Å; H at 1.65 Å; nearest metal Zn at 2.91 Å", "from_the_defect_Å": 1.65, "in_the_perfect_film": "O at 1.94, 2.00, 2.01 and 2.03 Å; nearest metal Zn at 2.92 Å", "moved_from_there_Å": 0.2, "initial-state_shift_in_r²SCAN_eV": 0.55, "of_which_the_change_from_the_perfect_film_eV": 0.27, "shift_with_the_hole_eV": {"r²SCAN": 0.26, "LAK": 0.25, "HSE06": 0.26}}], "other_atoms_within_4_Å": {"columns": "the atom (and its neighbours), its distance from the defect in Å, its initial-state shift in r²SCAN, and the change in that from the perfect film, in eV", "rows": ["Zn 41 (4 O and 1 H, was 4 O) 1.87 0.35 0.46", "O 83 (InZn3, was Zn3) 2.53 -0.02 0.27", "Zn 63 (4 O) 2.63 0.74 0.39", "Zn 36 (4 O) 2.79 0.17 -0.01", "O 110 (Zn4) 2.82 0.09 -0.18", "O 101 (GaZn2) 2.86 -0.25 -0.10", "Zn 27 (4 O) 2.90 -0.26 -0.09", "O 87 (InZn3) 3.02 0.42 -0.03", "O 131 (Ga2Zn2, was Ga2Zn) 3.03 0.27 0.27", "O 103 (In2Zn2) 3.20 0.13 -0.01", "Ga 14 (4 O) 3.32 -0.41 -0.09", "O 75 (Zn4) 3.37 0.24 0.32", "O 118 (GaZn3) 3.57 -0.23 -0.21", "O 124 (InGaZn) 3.71 -0.10 0.14", "Ga 19 (4 O) 3.86 0.40 0.20", "Zn 60 (5 O, was 4 O) 3.88 -0.37 -0.16", "O 132 (GaZn3) 3.94 0.41 -0.12", "O 151 (Ga2Zn2, was Ga2Zn) 3.94 0.04 -0.02", "Zn 66 (4 O) 3.99 -0.19 -0.18"]}, "initial-state_shifts_in_r²SCAN_of_the_cell's_84_O": {"mean_change_from_the_perfect_film_of_the_12_within_4_Å_eV": -0.03, "greatest_eV": {"here": 1.25, "at_the_same_sites_in_the_perfect_film": 1.3}, "number_over_+0.8_eV": {"here": 3, "at_the_same_sites_in_the_perfect_film": 3}}, "rough_addition_to_the_shifts_beside_the_defect_if_it_were_alone,_with_no_background_or_free_carriers,_as_a_point_charge_in_the_film's_calculated_static_permittivity_eV": -0.22, "mean_seconds_for_one_hole_on_16_vCPUs,_with_the_last_two_starting_from_r²SCAN's_orbitals": {"the start in PBEsol": 206, "r²SCAN": 354, "LAK": 302, "HSE06": 2446}, "run_times": ["r²SCAN ground state, with core levels and field gradients, in VASP, 2 runs (156 to 157 atoms): 620 to 633 s each on 16 vCPUs (AMD EPYC, Intel Xeon).", "single points with a core hole in r²SCAN, then LAK, then HSE06, in VASP, 2 runs (157 atoms): 3,104 to 3,516 s each on 16 vCPUs (AMD EPYC, Intel Xeon).", "LAK ground state, with core levels and field gradients, in VASP (157 atoms): 799 s on 16 vCPUs (AMD EPYC).", "HSE06 ground state, with core levels and field gradients, in VASP (157 atoms): 3,659 s on 16 vCPUs (AMD EPYC)."]}